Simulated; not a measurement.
{"formula": "Y2ZnSi2", "space_group": "C2/m", "property": "orbital make-up of the electronic states", "method": {"name": "r²SCAN, with Löwdin's projections of the states", "program": "our DFT code", "known_error": "In our tests on 61 crystals, our DFT code and VASP agreed within 0.05 eV on a centre and 1 point on a share nine times in ten, but another choice of orbitals often changes a share by 10 to 60% of itself, and typically moves a centre by 0.1 eV, or by 0.3 for an early metal's d and 0.7 for a metal's p."}, "notes": ["Our DFT code projects the states on free atoms' orbitals, made orthogonal by Löwdin's method, and our own script averages over energy, so counts and shares are approximate.", "A shell's centre is the mean energy of the middle 80% of its filled states, over all its element's atoms, and its marks are the means around their 10% and 90% points. Its count includes its share of the bonds, so a formally empty shell has one too.", "In our tests against measurement (in arXiv:1505.05245 and arXiv:2007.11150), r²SCAN put the d states of Zn and Cd 1.6 to 3.2 eV too high.", "Energies are from the Fermi level, and states are counted down to −17 eV. A shell may have gaps between its marks, so its centre is a mean and needn't be a level. Weight in a distant band can pull a mark far out, and the centre too.", "Densities of states are of both spins, and are converged to about 5%, except beside narrow peaks and in dips. Those at the Fermi level are averaged over about 0.1 eV, so beside a steep edge they take in its tail.", "The rest of the states lies in shells that aren't named, such as most elements' outer s, or in no orbital, as between the atoms. Most metals' empty p shells aren't projected on, so their neighbours' counts and shares take in part of that weight.", "The d shell of Y is wide enough to take in part of the neighbours' states, so its weight in the filled states and at the Fermi level can be too high."], "structure": {"cell": {"a": 10.648, "b": 4.177, "c": 10.424, "beta": 118.07}, "sites": [["Y", "4i", 0.1053, 0, 0.41], ["Y", "4i", 0.2905, 0, 0.8469], ["Zn", "4i", 0.4437, 0, 0.1905], ["Si", "4i", 0.0389, 0, 0.9128], ["Si", "4i", 0.3824, 0, 0.3889]], "relaxed_in": "r²SCAN", "starting_structure": "a calculated one from the Alexandria database"}, "values": {"filled_shells": {"Y 4d": {"electrons_per_atom": 2.3, "centre_eV": -2.16, "lower_mark_eV": -7.1, "upper_mark_eV": -0.3}, "Zn 3d": {"electrons_per_atom": 9.9, "centre_eV": -7.85, "lower_mark_eV": -8.3, "upper_mark_eV": -7.4}, "Si 3p": {"electrons_per_atom": 3.2, "centre_eV": -3.02, "lower_mark_eV": -6.5, "upper_mark_eV": -1.2}}, "states_at_the_fermi_level_per_eV_per_atom": 0.54, "mean_states_per_eV_per_atom_in_ranges_from_the_fermi_level": {"−1.5 to 0 eV": 0.44, "−0.3 to 0 eV": 0.5, "0 to 0.3 eV": 0.48, "0 to 1.5 eV": 0.34}, "shares_at_the_fermi_level_percent": {"Y 4d": 67, "Si 3p": 18, "Zn 3d": 1, "the rest": 14}, "states_at_the_fermi_level_per_eV_per_atom_of_its_element": {"Y 4d": 0.91, "Zn 3d": 0.018, "Si 3p": 0.25}}, "ground_state": {"method": "r²SCAN", "program": "our DFT code", "energy_above_hull_meV_per_atom": 61, "magnetic_order": "none"}, "notes_on_the_results": {"notes": ["Within 1.5 eV of the Fermi level the density of states, per eV and atom and averaged over about 0.1 eV, is highest (0.71) at −0.55 eV. It stays above half of that from −0.78 to +0.62 eV. Within 1.5 eV of the Fermi level it is lowest (0.21) at +1.00 eV."]}, "run_times": {"this_property": ["Our DFT code, r²SCAN single point with density of states (10 atoms, 9×9×9 k-mesh, 17×17×17 k-mesh for the density of states): 3.0 min on 16 vCPUs (Intel Xeon)."]}}